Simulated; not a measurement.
{"formula": "Y6Ag2In", "space_group": "Immm", "property": "magnetic ground state among collinear orders", "method": {"name": "r²SCAN", "program": "dft", "known_error": "On metals with no moment on V to Ni or in an f shell in our tests, it told rightly whether a magnet has a net moment or is an antiferromagnet in 4 of 7, gave moments to 7 of 18 that have no magnetic order, and made weak magnets' moments several times too large. Its competing phases and elements may have used any of our builds. Put on one zero, their energies agreed within 0.13 meV per atom in nine of ten, but about one magnetic run in fifty ended in another state."}, "values": {"magnetic_order": "none", "kind_of_order_is_decided_in_this_method": true, "net_moment_μB_per_formula_unit": 0.0}, "structure": {"cell": {"a": 9.978, "b": 9.802, "c": 10.432}, "sites": [["Y", "8l", 0, 0.2085, 0.1759], ["Y", "8m", 0.3023, 0, 0.2386], ["Y", "8n", 0.3164, 0.2794, 0], ["Ag", "4e", 0.1485, 0, 0], ["Ag", "4i", 0, 0, 0.3703], ["In", "2b", 0, 0.5, 0.5], ["In", "2d", 0.5, 0, 0.5]], "relaxed_in": "r²SCAN", "starting_structure": "a calculated one from the Alexandria database"}, "ground_state": {"method": "r²SCAN", "program": "dft", "energy_above_hull_meV_per_atom": 37}, "notes_on_the_results": {"notes": ["No lower state came from starting with parallel or opposed spins. The relaxation ended with a net 0.13 μB in its cell of 18 atoms, which counts as only a trace, so the final run had no spin."]}}